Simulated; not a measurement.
{"formula": "Zr2Fe3Si", "space_group": "P6_3/mmc", "property": "surface energy and work function", "of": {"face": "(0 0 0 1)", "terminations": ["Si, with Zr at 0.52 Å beneath it as cut", "Zr, with 3 Fe at 1.53 Å beneath it as cut"]}, "method": {"name": "r²SCAN on a slab", "program": "dft", "known_error": "In our r²SCAN tests on four faces of Fe and Ni, work functions were 0.25 to 1.0 eV too low, and Fe's mean surface energy matched measurement; other magnets' are untested."}, "notes": ["The slab was started in the crystal's magnetic order, and no other was tried at the face.", "The surface stress is rough: in our test on one face of a metal, it went from 0.8 to 1.9 N/m with the mesh and the thickness.", "The moments are sizes, for each element's outermost atoms, however deep those lie. Each is within a sphere whose radius is about 0.4 of its atom's shortest bond, so a change in that bond at the face changes the value by that alone.", "The cut breaks 27.9 Zr–Fe (2.92 Å), 14.0 Fe–Si (2.51 Å), 14.0 Zr–Si (2.92 Å) and 14.0 Zr–Zr (3.06 Å) bonds per nm², for the two new faces together.", "The slab's two sides differ, so its energy and stress are their means, and any pair of numbers is in the order of the terminations.", "The slab is bare and stoichiometric. A learned potential (PET-OMat) chose its cut and starting positions, from which r²SCAN relaxed it, with its middle held. A reconstruction may have been missed, and no other thickness was tried.", "The remaining notes are on the crystal's structure and ground state.", "r²SCAN can give a metal moments that are too large, or that the real one lacks, and can choose the wrong order."], "values": {"mean_surface_energy_J_per_m2": 2.51, "work_function_eV": [4.24, 2.62], "mean_tensile_surface_stress_averaged_over_directions_N_per_m": 3.4, "outer_atoms_move_out_from_slab_middle_A": [{"Si": -0.11}, {"Zr": -0.1}], "moment_within_spheres_of_topmost_atoms_μB": [{"Zr": 0.41, "Fe": 2.38}, {"Zr": 0.82, "Fe": 2.57}], "their_moment_within_spheres_in_the_crystal_μB": [{"Zr": 0.59, "Fe": 2.23}, {"Zr": 0.59, "Fe": 2.23}]}, "structure": {"cell": {"a": 4.982, "c": 8.166}, "sites": [["Zr", "4f", "1/3", "2/3", 0.0631], ["Fe", "6h", 0.8307, 0.6614, 0.25], ["Si", "2a", 0, 0, 0]], "relaxed_in": "r²SCAN", "starting_structure": "a calculated one from the Materials Project", "slab": {"atoms": 24, "thickness_A": 16.3, "surface_cell": {"a": 4.98, "b": 4.98, "gamma": 120.0}}}, "ground_state": {"method": "r²SCAN", "program": "dft", "energy_above_hull_meV_per_atom": 0, "magnetic_order": "ferrimagnetic"}, "notes_on_the_results": {"notes": ["Another cut of this face gives 2.48 J/m²."]}, "run_times": {"this_property": ["The learned potential PET-OMat, first guess at the structure, which DFT may not use (12 atoms): 8 s on 4 vCPUs (Intel Xeon).", "The learned potential PET-OMat, screening and relaxations of candidate slabs, 3 runs (at most 96 atoms): from 48 s (1 face) to 4.2 min (12 faces) on 16 vCPUs, summing to 5.9 min.", "r²SCAN relaxation in a fixed cell, 4 runs (spin-polarised, cell with vacuum): from 76 s (24 atoms, 64 k-points, 5 steps) to 5.0 min (48 atoms, 32 k-points, 5 steps) on 16 vCPUs (AMD EPYC), summing to 11 min.", "r²SCAN single point, 8 runs (spin-polarised): from 22 s (12 atoms, 968 k-points) to 3.2 min (48 atoms, 77 k-points, cell with vacuum) on 16 vCPUs (AMD EPYC), summing to 13 min.", "Together these used 7.9 vCPU-hours.", "These runs were for 4 cuts of its faces together."]}}